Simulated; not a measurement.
{"formula": "C16H38N4O4", "space_group": "P-1", "property": "orbital make-up of the electronic states", "method": {"name": "r²SCAN+rVV10, with Löwdin's projections of the states", "program": "our DFT code", "known_error": "In our tests on 61 crystals, our DFT code and VASP agreed within 0.05 eV on a centre and 1 point on a share nine times in ten, but another choice of orbitals often changes a share by 10 to 60% of itself, and typically moves a centre by 0.1 eV, or by 0.3 for an early metal's d and 0.7 for a metal's p."}, "notes": ["Our DFT code projects the states on free atoms' orbitals, made orthogonal by Löwdin's method, and our own script averages over energy, so counts and shares are approximate.", "A shell's centre is the mean energy of the middle 80% of its filled states, over all its element's atoms, and its marks are the means around their 10% and 90% points. Its count includes its share of the bonds, so a formally empty shell has one too.", "What a shell has below the lowest energy that is counted, as in the 2s bands of N, O and F, is left out, so its count can be short.", "Energies are from the valence-band top, and states are counted down to −12 eV. A shell may have gaps between its marks, so its centre is a mean and needn't be a level. Weight in a distant band can pull a mark far out, and the centre too.", "The shares of the highest filled and the lowest empty state are means over any states that are degenerate with them. Those within 0.3 eV can differ, since a flatter band nearby can outweigh that state.", "The rest of the states lies in shells that aren't named, such as most elements' outer s, or in no orbital, as between the atoms.", "The remaining notes are on the crystal's structure and ground state.", "In a crystal of molecules, the gap in r²SCAN+rVV10 was typically 35 to 45% narrower than by G₀W₀ in our tests."], "values": {"filled_shells": {"C 2p": {"electrons_per_atom": 2.9, "centre_eV": -3.81, "lower_mark_eV": -7.8, "upper_mark_eV": -1.2}, "H 1s": {"electrons_per_atom": 0.7, "centre_eV": -4.52, "lower_mark_eV": -9.1, "upper_mark_eV": -1.3}, "O 2p": {"electrons_per_atom": 4.8, "centre_eV": -2.82, "lower_mark_eV": -7.3, "upper_mark_eV": -0.4}, "N 2p": {"electrons_per_atom": 4.2, "centre_eV": -4.47, "lower_mark_eV": -8.8, "upper_mark_eV": -0.1}}, "shares_within_0.3_eV_of_the_valence_band_top_percent": {"N 2p": 80, "O 2p": 12, "C 2p": 5, "H 1s": 1, "the rest": 1}, "shares_within_0.3_eV_of_the_conduction_band_bottom_percent": {"C 2p": 38, "H 1s": 18, "N 2p": 15, "O 2p": 7, "the rest": 22}, "shares_of_the_highest_filled_state_percent": {"N 2p": 83, "O 2p": 10, "C 2p": 5, "H 1s": 1, "the rest": 1}, "shares_of_the_lowest_empty_state_percent": {"C 2p": 40, "H 1s": 16, "N 2p": 16, "O 2p": 8, "the rest": 21}}, "structure": {"cell": {"a": 5.107, "b": 7.286, "c": 13.186, "alpha": 97.2, "beta": 98.46, "gamma": 104.23}, "sites": [["C", "2i", 0.0155, 0.2451, 0.429], ["C", "2i", 0.0522, 0.299, 0.0798], ["C", "2i", 0.1162, 0.4535, 0.0125], ["C", "2i", 0.2222, 0.0507, 0.1707], ["C", "2i", 0.2864, 0.2073, 0.1047], ["C", "2i", 0.3678, 0.2829, 0.7143], ["C", "2i", 0.3942, 0.8039, 0.2612], ["C", "2i", 0.4557, 0.9575, 0.1931], ["H", "2i", 0.0027, 0.36, 0.1527], ["H", "2i", 0.0343, 0.9406, 0.1313], ["H", "2i", 0.134, 0.8127, 0.9596], ["H", "2i", 0.1424, 0.5542, 0.637], ["H", "2i", 0.1638, 0.3906, 0.9396], ["H", "2i", 0.205, 0.4582, 0.3598], ["H", "2i", 0.1778, 0.1117, 0.2444], ["H", "2i", 0.2226, 0.9567, 0.507], ["H", "2i", 0.1783, 0.1695, 0.6808], ["H", "2i", 0.2102, 0.6895, 0.2228], ["H", "2i", 0.304, 0.5644, 0.0511], ["H", "2i", 0.3373, 0.1475, 0.0318], ["H", "2i", 0.3973, 0.8031, 0.5624], ["H", "2i", 0.3329, 0.3615, 0.7852], ["H", "2i", 0.3484, 0.8667, 0.3342], ["H", "2i", 0.375, 0.3407, 0.5739], ["H", "2i", 0.3562, 0.9316, 0.7688], ["H", "2i", 0.4723, 0.3183, 0.1451], ["H", "2i", 0.4996, 0.8946, 0.1195], ["O", "2i", 0.2312, 0.1919, 0.4548], ["O", "2i", 0.419, 0.4176, 0.6441], ["N", "2i", 0.0187, 0.3865, 0.3729], ["N", "2i", 0.2196, 0.8393, 0.5419]], "relaxed_in": "r²SCAN+rVV10", "starting_structure": "a measured one from the Crystallography Open Database"}, "ground_state": {"method": "r²SCAN+rVV10", "program": "our DFT code", "energy_above_hull_meV_per_atom": 55, "magnetic_order": "none"}, "notes_on_the_results": {"notes": ["The remaining notes are on the crystal's structure and ground state.", "Its volume ends 9% smaller than in the measured structure from which it began. The calculation leaves out thermal and zero-point expansion."]}, "run_times": {"this_property": ["Our DFT code, r²SCAN+rVV10 single point with density of states (62 atoms, 60 k-points, 480-point k-mesh for the density of states): 1.7 min on 16 vCPUs (AMD EPYC)."]}}